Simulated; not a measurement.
{"material": "amorphous SiO₂/largely crystalline HfO₂ with an oxide layer of 75% U and 25% Be", "family": "dipole layers between amorphous silica and largely crystalline hafnia", "design": {"dopant": "Be", "codopant": "U", "share": 75}, "added_cations_1e14_per_cm2": {"Be": 1.81, "U": 5.44}, "method": "Learned potentials made this structure. NEP89 quenched the two films, and PET-MAD relaxed them, and then, with every mass set to 25 u, melted the middle of the stack at 5000 K, held it at 3200 K for 4.5 ps, cooled it to 1400 K in 9 ps and then to 100 K, and relaxed it. r²SCAN at 500 eV (PAW, Γ point, dipole correction) then relaxed it for up to 12 steps, towards 0.12 eV/Å. Atoms tagged 0 stayed where the potentials put them, and those tagged 2 moved as one body. The undoped stacks' and crystalline oxides' values were calculated beforehand in the DFT code, with the same PAW files. A threshold shift is the vacuum step of a blank, which is the same stack with a layer of HfO₂, less this stack's.", "check_against_measurements": "This method missed its check: for six elements, differences between mean shifts were 0.32 V off, where 0.25 was allowed and predicting no change gives 0.44. That supports a large change's direction, and not its size. The other quantities are unchecked. No measured shift was compared for Be. No measured shift was compared for U.", "limits": "There is no silicon channel, gate metal or fixed charge, and the layer was put at the interface by hand. The potentials have no explicit long-range electrostatics. PET-MAD's energies favour large dipoles more than r²SCAN's do, so it probably exaggerates differences between layers. The slab's free faces can set its gap. The melt's height is fixed by an assumed volume for each oxide, which the added thickness mostly repeats.", "note": "This is one small glass. Its step scatters from glass to glass by 0.6 to 1.2 V, depending on the layer, so only the mean of many is a prediction. A state's shares are as the DFT code divides it among the atoms, and another division would give other shares.", "zero_of_the_shifts": "The blank only adds HfO₂ to HfO₂, which should shift nothing, yet its vacuum step lies 0.26 ± 0.05 V from that of the stack with no layer, for an unknown cause. So the zero of these shifts is unsure by about that much, and those from the blank were mostly more negative than the measured ones. This layer's mean shift is negative from the blank and positive from the stack with no layer, so the calculation doesn't show which way it moves a threshold.", "threshold_shift_of_all_cells_V": {"mean": -0.044, "standard_error": 0.062, "cells": 123, "mean_from_the_stack_with_no_layer": 0.228}, "r2SCAN": {"vacuum_step_hafnia_less_silica_eV": -0.522, "slab_gap_eV": 1.038, "highest_filled_state_shares": {"O": 0.95, "Si": 0.0, "Hf": 0.05, "Be": 0.0, "U": 0.0}, "lowest_empty_state_shares": {"O": 0.08, "Si": 0.0, "Hf": 0.0, "Be": 0.0, "U": 0.91}, "threshold_shift_V": -1.319, "largest_force_left_eV_per_angstrom": 3.211, "dopants": {"Be": {"effective_coordination_number": 2.91, "oxygen_bond_angstrom": 1.553, "share_of_its_oxygens_on_Si": 0.33, "share_of_its_oxygens_on_Hf": 1.0}, "U": {"effective_coordination_number": 4.61, "oxygen_bond_angstrom": 2.019, "share_of_its_oxygens_on_Si": 0.32, "share_of_its_oxygens_on_Hf": 0.46}}, "Si_O_Si_bridges": 40, "oxygens_on_one_Si": 16, "O_O_bonds": 0}, "structure_from_the_learned_potentials": {"cell_angstrom": [10.5, 10.5, 30.0], "elements": "O Si O Si O O Si Si O Si O Si O O O O Si O O O O Si Si O O O Si O O O O O Si O O O O Si O O O O Si O O Si Si Si O O O Si O O Si O O O O O O Si Si O O O O O Si Si Si Si O Hf O O Hf O O O Hf Hf O O O Hf O Hf O Hf O O Hf O O O O Hf O O O O O Hf Hf O O Hf Hf O O Hf Hf O Hf O O Hf O O O O O O O O Hf O Hf O Hf O O O O O O Hf O O O Hf Hf Hf O Be U O O U Be O O U U O O O O O U O O O O O O O U O O O", "tags": "0011100001111100010101111001100101010111011010111111001101100000000000111122222221121211112122221211111121212222222221211112222111221212111121111111111111111111111111111111", "positions_angstrom": [[10.264, 2.8, 5.454], [2.263, 7.018, 6.999], [3.372, 4.224, 12.787], [6.58, 0.505, 12.187], [4.213, 8.832, 9.88], [3.798, 2.827, 8.244], [10.419, 5.594, 7.494], [8.931, 3.667, 5.963], [3.517, 6.931, 5.996], [6.771, 8.43, 13.738], [10.234, 7.878, 12.818], [3.807, 2.494, 9.815], [9.303, 6.063, 16.448], [4.168, 0.931, 9.978], [2.628, 7.058, 8.579], [5.298, 7.05, 7.82], [6.586, 6.3, 8.412], [7.693, 8.434, 15.111], [7.691, 7.498, 8.477], [9.064, 6.611, 10.746], [1.378, 5.684, 6.816], [9.863, 9.128, 18.803], [3.114, 4.381, 16.164], [8.992, 2.17, 9.705], [0.759, 0.393, 10.977], [4.754, 1.205, 6.302], [3.985, 2.627, 6.639], [6.324, 10.148, 10.833], [9.212, 8.556, 17.375], [5.816, 10.239, 8.273], [1.142, 0.468, 6.085], [5.801, 5.147, 12.379], [9.658, 3.0, 8.524], [6.714, 10.041, 13.468], [2.437, 2.69, 6.091], [10.25, 2.745, 11.746], [10.167, 6.987, 8.271], [8.96, 6.851, 12.383], [4.957, 3.447, 10.484], [3.803, 5.481, 15.181], [7.506, 3.908, 5.177], [1.697, 8.503, 10.624], [5.126, 10.145, 9.754], [3.308, 9.922, 7.395], [9.697, 4.759, 19.182], [5.055, 7.336, 6.232], [0.633, 9.595, 9.982], [9.092, 7.516, 9.384], [6.345, 5.641, 9.861], [7.981, 1.321, 12.043], [9.626, 8.98, 9.897], [6.163, 4.465, 10.959], [1.452, 8.335, 6.491], [1.031, 9.946, 8.491], [3.067, 7.701, 10.026], [2.28, 2.614, 10.456], [5.306, 8.948, 6.009], [3.593, 6.617, 11.08], [8.894, 5.584, 13.351], [5.923, 6.235, 5.367], [10.247, 4.506, 8.677], [1.723, 9.815, 7.069], [6.281, 4.722, 5.938], [6.855, 5.044, 7.427], [4.933, 3.802, 6.01], [8.547, 2.899, 7.346], [9.44, 5.187, 6.273], [0.447, 2.175, 7.939], [0.943, 2.064, 6.37], [4.836, 10.209, 6.967], [1.154, 1.938, 11.446], [8.688, 2.53, 11.249], [1.105, 2.211, 17.281], [4.151, 8.232, 18.267], [0.713, 6.413, 24.76], [0.708, 8.854, 24.821], [9.463, 2.466, 24.399], [2.459, 6.462, 22.801], [4.209, 6.411, 24.758], [2.46, 1.214, 22.817], [2.459, 7.708, 24.39], [2.558, 6.21, 20.653], [2.31, 4.478, 19.596], [9.459, 9.187, 23.008], [10.288, 0.037, 13.897], [5.962, 2.466, 24.399], [4.229, 2.336, 20.116], [4.206, 4.041, 19.092], [3.555, 10.079, 18.614], [2.398, 10.01, 20.197], [5.957, 6.466, 22.8], [2.914, 8.101, 20.231], [0.712, 5.049, 23.283], [2.46, 3.932, 23.002], [7.711, 8.854, 24.823], [0.71, 3.611, 24.818], [7.664, 10.326, 21.159], [9.46, 7.71, 24.391], [1.817, 4.771, 17.087], [9.341, 2.41, 18.592], [7.824, 5.416, 21.186], [6.839, 5.95, 15.586], [0.696, 5.664, 21.224], [9.479, 6.285, 20.475], [4.21, 10.301, 23.299], [9.087, 8.274, 20.021], [9.463, 6.462, 22.804], [8.401, 4.823, 15.258], [7.711, 10.302, 23.301], [5.962, 3.937, 23.004], [7.712, 1.169, 24.776], [2.461, 2.464, 24.399], [0.71, 10.301, 23.3], [9.464, 3.932, 23.0], [7.714, 5.048, 23.28], [0.714, 1.167, 24.776], [4.208, 8.853, 24.819], [9.552, 1.321, 20.658], [4.212, 1.167, 24.775], [1.039, 6.226, 15.091], [2.796, 7.612, 17.014], [6.309, 0.997, 18.759], [0.583, 10.405, 21.186], [5.961, 9.191, 23.012], [7.714, 3.611, 24.814], [5.961, 1.218, 22.817], [5.96, 7.709, 24.39], [9.948, 3.211, 14.972], [9.361, 9.548, 15.425], [4.26, 10.428, 21.191], [4.21, 5.048, 23.282], [2.459, 9.187, 23.008], [9.403, 0.744, 16.378], [9.461, 1.213, 22.818], [6.096, 4.192, 19.584], [7.708, 6.414, 24.754], [4.393, 6.265, 19.054], [0.723, 3.469, 18.773], [4.259, 5.272, 21.232], [2.48, 7.293, 13.381], [4.21, 3.61, 24.815], [7.433, 7.178, 16.998], [6.052, 6.201, 20.464], [7.896, 3.9, 18.744], [7.648, 7.788, 12.547], [7.614, 8.929, 20.477], [0.708, 1.85, 15.302], [5.868, 8.273, 17.341], [1.892, 1.89, 12.9], [0.906, 6.788, 16.797], [9.185, 1.124, 17.835], [0.599, 8.682, 15.42], [0.647, 2.434, 20.414], [1.331, 9.019, 13.327], [5.902, 1.228, 20.531], [4.18, 3.724, 17.174], [7.778, 3.71, 16.826], [7.613, 3.74, 11.202], [5.279, 1.442, 12.404], [6.364, 8.114, 20.277], [4.1, 6.101, 13.164], [5.311, 7.76, 13.736], [7.766, 2.415, 20.584], [9.142, 0.079, 18.98], [7.524, 6.124, 18.737], [2.895, 9.937, 13.182], [0.923, 9.392, 18.77], [0.624, 6.824, 18.731], [3.846, 2.348, 13.636], [2.035, 0.612, 15.348], [2.556, 3.225, 15.128], [5.26, 2.849, 14.624]]}, "structure_after_r2SCAN": {"cell_angstrom": [10.5, 10.5, 30.0], "elements": "O Si O Si O O Si Si O Si O Si O O O O Si O O O O Si Si O O O Si O O O O O Si O O O O Si O O O O Si O O Si Si Si O O O Si O O Si O O O O O O Si Si O O O O O Si Si Si Si O Hf O O Hf O O O Hf Hf O O O Hf O Hf O Hf O O Hf O O O O Hf O O O O O Hf Hf O O Hf Hf O O Hf Hf O Hf O O Hf O O O O O O O O Hf O Hf O Hf O O O O O O Hf O O O Hf Hf Hf O Be U O O U Be O O U U O O O O O U O O O O O O O U O O O", "tags": "0011100001111100010101111001100101010111011010111111001101100000000000111122222221121211112122221211111121212222222221211112222111221212111121111111111111111111111111111111", "positions_angstrom": [[10.264, 2.8, 5.454], [2.263, 7.018, 6.999], [3.564, 4.032, 13.014], [6.506, 0.614, 12.232], [4.25, 8.808, 9.926], [3.798, 2.827, 8.244], [10.419, 5.594, 7.494], [8.931, 3.667, 5.963], [3.517, 6.931, 5.996], [6.651, 8.43, 13.614], [10.044, 7.884, 12.812], [3.791, 2.501, 9.818], [9.141, 6.28, 16.337], [4.103, 0.922, 9.979], [2.628, 7.058, 8.579], [5.298, 7.05, 7.82], [6.586, 6.3, 8.412], [7.534, 8.396, 14.998], [7.691, 7.498, 8.477], [9.032, 6.588, 10.704], [1.378, 5.684, 6.816], [9.391, 9.292, 18.793], [2.636, 4.645, 16.009], [8.989, 2.17, 9.708], [0.737, 0.424, 10.906], [4.754, 1.205, 6.302], [3.985, 2.627, 6.639], [6.275, 10.286, 10.858], [8.742, 8.702, 17.369], [5.816, 10.239, 8.273], [1.142, 0.468, 6.085], [5.807, 5.176, 12.342], [9.658, 3.0, 8.524], [6.702, 10.061, 13.442], [2.437, 2.69, 6.091], [10.25, 2.754, 11.742], [10.167, 6.987, 8.271], [8.824, 6.854, 12.313], [4.966, 3.425, 10.48], [3.374, 5.737, 15.042], [7.506, 3.908, 5.177], [1.718, 8.492, 10.614], [5.104, 10.164, 9.756], [3.308, 9.922, 7.395], [9.155, 4.905, 19.204], [5.055, 7.336, 6.232], [0.654, 9.577, 9.989], [9.092, 7.524, 9.369], [6.32, 5.648, 9.849], [7.914, 1.424, 12.095], [9.644, 8.966, 9.905], [6.157, 4.46, 10.927], [1.452, 8.335, 6.491], [1.031, 9.946, 8.491], [3.069, 7.69, 10.023], [2.268, 2.658, 10.456], [5.306, 8.948, 6.009], [3.604, 6.504, 10.981], [8.76, 5.599, 13.288], [5.923, 6.235, 5.367], [10.247, 4.506, 8.677], [1.723, 9.815, 7.069], [6.281, 4.722, 5.938], [6.855, 5.044, 7.427], [4.933, 3.802, 6.01], [8.547, 2.899, 7.346], [9.44, 5.187, 6.273], [0.447, 2.175, 7.939], [0.943, 2.064, 6.37], [4.836, 10.209, 6.967], [1.132, 1.928, 11.386], [8.679, 2.56, 11.246], [0.655, 2.531, 17.237], [4.019, 8.466, 18.358], [0.34, 6.644, 24.677], [0.335, 9.085, 24.738], [9.089, 2.697, 24.316], [2.086, 6.693, 22.718], [3.835, 6.642, 24.675], [2.087, 1.445, 22.734], [2.086, 7.939, 24.307], [2.161, 6.433, 20.564], [1.904, 4.759, 19.374], [9.086, 9.418, 22.925], [10.115, 0.016, 13.936], [5.588, 2.697, 24.316], [3.766, 2.509, 19.944], [3.785, 4.24, 18.978], [3.207, 10.266, 18.544], [2.042, 10.219, 20.125], [5.583, 6.697, 22.717], [2.587, 8.337, 20.239], [0.339, 5.28, 23.2], [2.086, 4.163, 22.919], [7.337, 9.085, 24.74], [0.337, 3.842, 24.734], [7.174, 10.528, 21.029], [9.086, 7.941, 24.308], [1.294, 5.154, 16.791], [8.921, 2.552, 18.638], [7.416, 5.713, 21.113], [6.609, 5.991, 15.438], [0.335, 5.78, 21.151], [9.126, 6.488, 20.457], [3.837, 10.532, 23.216], [8.559, 8.449, 19.982], [9.089, 6.693, 22.721], [8.248, 4.95, 15.208], [7.338, 10.533, 23.218], [5.588, 4.168, 22.921], [7.338, 1.4, 24.693], [2.087, 2.695, 24.316], [0.337, 10.532, 23.217], [9.09, 4.163, 22.917], [7.34, 5.279, 23.198], [0.34, 1.398, 24.693], [3.835, 9.084, 24.736], [9.18, 1.524, 20.602], [3.838, 1.398, 24.692], [0.947, 7.176, 14.946], [2.462, 7.814, 17.241], [6.101, 1.871, 18.691], [0.203, 10.62, 21.076], [5.588, 9.422, 22.929], [7.34, 3.842, 24.731], [5.587, 1.449, 22.734], [5.586, 7.94, 24.307], [9.642, 3.286, 14.814], [8.967, 9.8, 15.42], [3.956, 10.715, 21.082], [3.836, 5.279, 23.199], [2.086, 9.418, 22.925], [8.948, 1.003, 16.331], [9.088, 1.444, 22.735], [5.649, 4.372, 19.629], [7.335, 6.645, 24.671], [4.013, 6.453, 18.989], [0.247, 3.747, 18.783], [3.839, 5.461, 21.136], [2.464, 7.249, 13.059], [3.836, 3.84, 24.732], [7.09, 7.266, 16.874], [5.636, 6.384, 20.39], [7.403, 3.981, 18.684], [7.494, 7.778, 12.402], [7.054, 9.139, 20.326], [0.42, 1.993, 15.289], [5.528, 8.402, 17.1], [1.862, 1.812, 12.855], [0.583, 7.244, 16.892], [8.723, 1.316, 17.804], [0.293, 9.207, 15.87], [0.261, 2.686, 20.382], [1.14, 8.736, 13.736], [5.531, 1.611, 20.489], [3.696, 4.036, 17.05], [7.561, 3.856, 16.745], [7.627, 3.786, 11.153], [5.209, 1.51, 12.606], [5.776, 8.357, 19.95], [4.061, 6.032, 13.075], [5.177, 7.787, 13.596], [7.391, 2.661, 20.739], [8.709, 0.251, 18.925], [7.003, 6.2, 18.579], [2.638, 9.813, 13.642], [0.48, 9.466, 18.732], [0.157, 6.942, 18.837], [3.602, 2.075, 13.884], [1.909, 0.938, 15.481], [2.169, 3.417, 15.023], [4.752, 2.061, 15.19]]}, "run_times": ["melt and quench of 2 cells with the learned potential PET-MAD, 64 runs (172 atoms): 2,895 to 4,950 s each on 4 vCPUs (AMD EPYC, Intel Xeon).", "r²SCAN relaxation, 128 runs (172 atoms): 465 to 4,455 s each on 16 vCPUs (AMD EPYC, Intel Xeon).", "HSE06 single point, 4 runs (172 atoms): 569 to 924 s each on 16 vCPUs (AMD EPYC)."]}